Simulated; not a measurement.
{"formula": "C12H8B2Br2O2", "space_group": "P2_1/c", "property": "effective masses", "method": {"name": "r²SCAN+rVV10 without spin–orbit coupling or phonons, as the bare bands' conductivity masses, averaged over each edge's carriers at 300 K", "program": "The DFT code and BoltzTraP2 26.3.1"}, "notes": ["A carrier's mass is the harmonic mean over directions.", "The distance to the next band is the least at one k-point, among the states within 0.1 eV of the edge.", "Values are capped at 50 mₑ. A heavier mass is only rough, and the interpolation's noise can make it far too light.", "Coordinates of k are in the reciprocal axes of the conventional cell.", "The remaining notes are on the crystal's structure and ground state.", "In a crystal of molecules, the gap in r²SCAN+rVV10 was typically 35 to 45% narrower than by G₀W₀ in our tests."], "structure": {"cell": {"a": 8.937, "b": 3.848, "c": 17.956, "beta": 112.75}, "sites": [["C", "4e", 0.0578, 0.1716, 0.4138], ["C", "4e", 0.1004, 0.0908, 0.3492], ["C", "4e", 0.1708, 0.1712, 0.9817], ["C", "4e", 0.2561, 0.1657, 0.3548], ["C", "4e", 0.3274, 0.094, 0.9869], ["C", "4e", 0.3751, 0.1801, 0.9224], ["H", "4e", 0.0134, 0.5304, 0.7955], ["H", "4e", 0.064, 0.6143, 0.0902], ["H", "4e", 0.1383, 0.1054, 0.0322], ["H", "4e", 0.4501, 0.6823, 0.164], ["B", "4e", 0.4444, 0.5991, 0.5646], ["O", "4e", 0.3755, 0.6949, 0.6171], ["Br", "4e", 0.2951, 0.0421, 0.2598]], "relaxed_in": "r²SCAN+rVV10", "starting_structure": "a measured one from the Crystallography Open Database"}, "values": {"electron_mass_mₑ": 4.0, "electron_masses_by_direction_mₑ": {"along b": 1.9, "along a": 4.2, "normal to the ab plane": "over 50"}, "electron_density_of_states_mass_mₑ": 5.4, "effective_density_of_conduction_states_at_300_K_per_cm3": 3.2e+20, "conduction_bottom_at": "zone-boundary point k = (0.5, 0.5, −0.5)", "distance_to_the_next_conduction_band_eV": 0.0, "hole_mass_mₑ": 4.5, "hole_masses_by_direction_mₑ": {"along b": 1.9, "at 11° from a": 8.6, "at 11° from the normal to the ab plane": 25}, "hole_density_of_states_mass_mₑ": 5.9, "effective_density_of_valence_states_at_300_K_per_cm3": 3.6e+20, "valence_top_at": "Γ", "distance_to_the_next_valence_band_eV": 0.0}, "ground_state": {"method": "r²SCAN+rVV10", "program": "dft", "energy_above_hull_meV_per_atom": 257, "magnetic_order": "none"}, "notes_on_the_results": {"notes": ["Electrons, whose edge lies at the zone-boundary point k = (0.5, 0.5, −0.5): 1.91 mₑ along b, 4.24 along a and 3200 normal to the ab plane, with a harmonic mean of 3.95. Their density-of-states mass, with all bands and valleys, is 5.42 mₑ. Two bands meet at the edge, to within 5 meV."], "on_the_method": {"known_error": "We have no test on crystals of molecules or on bands as narrow as its electrons' and holes', whose masses depend strongly on the functional, and whose real carriers often hop as small polarons."}}, "run_times": {"this_property": ["r²SCAN+rVV10 single point with band energies, 6 runs (52 atoms, 16 k-points): from 7 s (bands at 2 k-points) to 45 s (bands at 320 k-points) on 16 vCPUs (AMD EPYC), summing to 2.7 min.", "BoltzTraP2, band interpolation and Boltzmann transport (52 atoms, 7 bands, 283 irreducible k-points): 4 s on 4 vCPUs (AMD EPYC).", "Together these used 44 vCPU-minutes."]}}